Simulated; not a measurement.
{"formula": "Sc3NbRh4", "space_group": "P4/mmm", "property": "optical response and colour of a metal", "method": {"name": "r²SCAN", "program": "dft", "known_error": "In our tests on 21 metals, its reflectance near 633 nm missed the measured one by 4 percentage points in the median, but by 19 to 28 in copper, TiN and AuAl₂, and in an earlier test by 38 in VN."}, "notes": ["The spectrum is that of independent particles, without local fields or spin–orbit coupling. The free electrons' damping isn't calculated, but taken as 0.1 eV. The transitions between bands are smeared by 0.1 eV, and their lifetimes, which would smooth peaks and dips, are left out.", "A reflectance is a flat surface's at normal incidence, and the colour is that of its mirror reflection in daylight. They and ε are means over polarisations. The film is free-standing and has that mean ε, and the sunlight is AM1.5G. The sphere is far smaller than the wavelength, and a value for a range is a mean over photon energy. The dip is the lowest clear local minimum from 390 to 750 nm, and its place is only rough.", "The lowest plasmon is taken as the first energy at which ε₁ rises through zero with an ε₂ under 2, or under 5 if that zero is sharp. The strongest peak of energy loss can lie far higher. Over 8 eV ε₁ often grazes zero, so the plasmon can be many eV wide, and another zero could have counted. Its energy hasn't been tested against measurement."], "structure": {"cell": {"a": 3.118, "c": 13.444}, "sites": [["Sc", "1a", 0, 0, 0], ["Sc", "2g", 0, 0, 0.2476], ["Nb", "1b", 0, 0, 0.5], ["Rh", "2h", 0.5, 0.5, 0.1246], ["Rh", "2h", 0.5, 0.5, 0.3743]], "relaxed_in": "r²SCAN", "starting_structure": "a calculated one from the Alexandria database"}, "values": {"unscreened_plasma_energy_of_free_electrons_eV": 4.58, "least_unscreened_plasma_energy_over_polarisations_eV": 4.06, "polarisation_of_plasmon_and_onset": "along c", "lowest_plasmon_eV": 11.01, "interband_onset_eV": null, "reflectance_percent": {"450 nm": 37, "550 nm": 49, "633 nm": 57, "650 nm": 58}, "permittivity_at_633_nm": {"ε1": -5.3, "ε2": 15}, "dip_in_reflectance": {"wavelength_nm": 420, "reflectance_percent": 36}, "interband_ε2": {"0.5 eV": 79, "0.75 eV": 61, "1 eV": 30, "1.25 eV": 31, "1.5 eV": 26, "2 eV": 15, "3 eV": 10, "5 eV": 14}, "plasmonic_quality_−ε1/ε2_at_633_nm": 0.34, "colour_CIELAB": {"L*": 76, "a*": 4, "b*": 14, "C*": 15}, "sunlight_absorbed_by_an_opaque_piece_percent": 40, "daylight_through_a_10_nm_film_percent": 35, "width_of_hyperbolic_range_eV": 0.0, "absorption_of_a_small_sphere_in_water_um2_per_um3": {"400 to 700 nm": 18, "700 to 1350 nm": 5.0}, "mean_interband_ε2_from_800_to_2500_nm": 43}, "ground_state": {"method": "r²SCAN", "program": "dft", "energy_above_hull_meV_per_atom": 60, "magnetic_order": "none"}, "notes_on_the_results": {"notes": ["The free electrons' plasma energy is 4.58 eV (4.1 across c and 5.5 along c). The plasmon is given for light polarised along c, where the crystal conducts best. That polarisation's ε₁ first rises through zero at 2.44 eV, but with an ε₂ of 8.0 that is too damped to count as a plasmon. The lowest zero that is sharp, or has little loss, is the plasmon at 11.01 eV.", "Up to 8 eV, the mean ε₂ of the transitions between bands has a local peak of 20 at 4.2 eV. For light polarised along c, the ε₂ of the transitions between bands is already over 1 at 0.3 eV, the lowest energy that is looked at, so no onset is given. A clear window, in which it stays under 1 just above the plasmon, is looked for only where the plasmon lies under 5 eV.", "At 633 nm, depending on the polarisation, it reflects 58% across c and 56% along c, a contrast of 2 points.", "Between 0.5 and 5 eV, a small sphere of it in water absorbs with its most prominent peak at 2.40 eV, where its cross-section for each volume is 24 μm² per μm³ and ε is −0.51 + 8.2i for the polarisation that absorbs most. By 5 eV that cross-section has risen further, to 37. The sphere's plasmon needs ε₁ near −3.5 and a small ε₂.", "From 4.22 eV to 4.38 eV, ε₁ is negative for one polarisation and positive for another. But to count as hyperbolic it has to be larger in size than ε₂ in both, and no such range is 0.05 eV wide. Within that stretch it comes nearest at 4.33 eV, where ε is −1.6 + 19i across c and 2.1 + 23i along c."]}, "run_times": {"this_property": ["r²SCAN single point with independent-particle optics (8 atoms, 484 k-points, 242-point k-mesh for the optics, 138 bands, k·p interpolation between the k-points): 55 s on 4 vCPUs (AMD EPYC)."]}}